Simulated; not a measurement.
{"compound": "Bi(C5H9O)3", "formula": "C15H27BiO3", "g_per_mol": 464.4, "ligands_with_charges_guessed_from_their_bond_lengths": {"C5H9O": "CC(C)=CC[O-], bound by 1 O"}, "crystal": "The start is a measured structure (at 100 K, Christina Knispel et al., 2010, doi:10.1021/ic100171f; COD 4315409). As it's used here, it's in P2_1/c and is made of molecules that are joined by long bonds, with 4 C15H27BiO3 in a primitive cell.", "method": "Plane-wave PAW DFT in VASP 6.6.1, at 520 eV, without spin–orbit coupling. rev-vdW-DF2 relaxed the crystal, with its cell and in its starting symmetry unless a mode at Γ proved clearly unstable, and the free molecule. r²SCAN-D4, r²SCAN+rVV10 and, in all but the dearest crystals, PBE0-D4 are single points on those structures. The compound is taken to stay this crystal and to evaporate whole: melting, other crystal forms, the loss of a ligand and decomposition weren't calculated, so a value doesn't show that it can be sublimed. Each molecule is in a cube that keeps it over 9 Å from its images, with a dipole correction. The crystal's k-mesh is 3×2×1 for its energies, in a primitive cell of 6.9×10.5×24.2 Å, and repeats over at least 10.5 Å for its relaxation. PBE0's exact exchange is cut off at 7 Å in both phases. No larger or smaller molecule was tried in the vapour. Its vibrations weren't calculated, so it has no vapour pressure, and the crystal's stability is untested.", "known_errors": ["In a check against measurements, rev-vdW-DF2 met our marks for enthalpies and temperatures, but missed our mark for changes between like compounds. They're mostly halides, carbonyls, cyclopentadienyls and β-diketonates, with no amide or alkoxide. Some vibrations, single points and gases' shapes were redone after its first scores.", "On 69 measured crystals the enthalpy's mean error was 13% in rev-vdW-DF2, 13% in r²SCAN-D4, 19% in r²SCAN+rVV10 and 11% in PBE0-D4, with biases of +8%, +3%, +17% and +3%. Part of that is the measurements', as two of one compound differ by 13% on average, in the 39 that have several. In rev-vdW-DF2 the change between 92 like pairs was off by 14 kJ/mol (81% of its mean size), with the right sign in 40 of the 53 changes of 10 kJ/mol or more.", "On 29, the kelvins at which a measured pressure is reached were off by 8%, 12%, 8% and 12%, in that order of methods, and the pressures by a mean 1.0, 1.6, 1.0 and 1.7 powers of ten. For the 16 metal-organics, hypothetical packings included, log10 of the calculated pressure over the measured one averaged +1.2, +1.9, +0.1 and +2.4, and 9 M(acac)3's entropies of sublimation were 12 to 20% too high, which r²SCAN+rVV10's high enthalpies offset.", "Hypothetical packings were off by 24% in 25 enthalpies and 15% in 6 temperatures, in rev-vdW-DF2. The worst temperature, ZrBr4's, was off by -44%.", "A second DFT program, our DFT code, repeated 44 early crystals' static energies on the same structures. It differed by a mean 1.5% in r²SCAN+rVV10, but was always lower in rev-vdW-DF2: by 4 to 7% for compounds with carbon, and by up to 18% for halides.", "In small crystals, 680 eV (six tested) or finer grids (five) moved the static energies by 0.6% at most. Another 3 Å on the least vacuum and the mesh's least repeat (eleven) moved them by up to 0.3%, or 2% in SbI3. A larger cell for the vibrations moved six crystals' entropies by up to 1.6%, and their lowest optical modes by up to 7%, but in 39 whose first cell had forces of over 0.04 eV/Å it moved the entropy by up to 6%, and in 17 of those a low mode by 10 to 58%. ", "For a random 30 early molecules of over 35 atoms, a longer search of the gas's shapes, from another seed, gained at most 0.6 kJ/mol (0.3% of the static energy). "], "spin": {"net_unpaired_electrons": "0", "about": "No other spin of the crystal's own molecule was calculated."}, "sublimation": [{"change": "Bi(C5H9O)3, crystal → Bi(C5H9O)3, gas", "static_energy_kJ_per_mol": {"rev-vdW-DF2": 186.4, "r²SCAN-D4": 177.1, "r²SCAN+rVV10": 193.3, "PBE0-D4": 171.4, "range": "21.9 kJ/mol, 12% of their mean size"}, "enthalpy_at_298_K_kJ_per_mol_guessed_as_2RT_less": {"rev-vdW-DF2": 181.4, "r²SCAN-D4": 172.1, "r²SCAN+rVV10": 188.3, "PBE0-D4": 166.5, "range": "21.8 kJ/mol, 12% of their mean size"}}], "parts_of_the_first_static_energy_kJ_per_mol": {"parting_the_rigid_molecules_in_rev-vdW-DF2": 308.2, "their_relaxing_in_the_gas_in_rev-vdW-DF2": -121.8, "the_D4_term_of_r²SCAN-D4": 74.2, "the_D4_term_of_PBE0-D4": 126.3}, "in_rev-vdW-DF2": {"mean_bonds_Å": {"measured": {"Bi–O": 2.15}, "relaxed_crystal": {"Bi–O": 2.242}, "gas": {"Bi–O": 2.108}}, "crystal": {"density_g_per_cm3": 1.791, "short_contacts_between_molecules_Å": {"O···O": 2.74, "C···H": 2.72, "H···H": 2.24, "Bi···O": 2.47}, "space_group": "P2_1/c", "hall_symbol": "-P 2ybc", "cell_Å_and_degrees": [10.458, 6.891, 24.165, 90.0, 98.584, 90.0], "fractional_sites": "Bi 0.4667 0.4839 0.7549; O 0.6140 0.3185 0.7179; O 0.6303 0.6646 0.7938; O 0.4651 0.7058 0.6833; C 0.7160 0.0345 0.6201; C 0.9260 0.8713 0.8390; C 0.2862 0.5958 0.5474; C 0.7412 0.1922 0.6529; C 0.8471 0.7161 0.8363; C 0.3328 0.5706 0.6018; C 0.5865 0.9857 0.5870; C 0.8215 0.8903 0.6151; C 0.9956 0.9402 0.8944; C 0.9521 0.9888 0.7894; C 0.2315 0.7836 0.5223; C 0.2794 0.4282 0.5072; C 0.6485 0.3488 0.6634; C 0.7630 0.6345 0.7863; C 0.3423 0.7186 0.6475; H 0.8391 0.2060 0.6763; H 0.8357 0.6442 0.8759; H 0.3636 0.4244 0.6161; H 0.5925 0.9780 0.5417; H 0.5105 0.0905 0.5931; H 0.5556 0.8406 0.5992; H 0.8389 0.8786 0.5712; H 0.7935 0.7435 0.6272; H 0.9132 0.9312 0.6410; H 0.1014 0.9375 0.8952; H 0.9721 0.8502 0.9292; H 0.9687 0.0920 0.9021; H 0.9342 0.1447 0.7961; H 0.8933 0.9450 0.7498; H 0.0549 0.9775 0.7839; H 0.2656 0.9113 0.5477; H 0.1245 0.7824 0.5179; H 0.2555 0.8030 0.4798; H 0.3196 0.2945 0.5279; H 0.1782 0.3992 0.4883; H 0.3327 0.4603 0.4720; H 0.6946 0.4935 0.6619; H 0.5621 0.3508 0.6309; H 0.7817 0.7046 0.7470; H 0.7809 0.4776 0.7815; H 0.3304 0.8678 0.6307; H 0.2624 0.6962 0.6726"}, "gas": {"Bi(C5H9O)3": {"search": "The learned potential OrbMol-v2 relaxed 64 shaken starts, with any groups turned, and no other isomer tried. DFT relaxed the shape that it has in the crystal's start, and the potential's lowest. The second ended lower, by 18.2 kJ/mol.", "ligand_atoms_at_bonding_distance": "Bi has 3 O", "dipole_D": 4.12, "structure_Å": "Bi 0.148 -0.787 -0.260; O -1.114 -0.747 -1.929; O 1.765 0.051 -1.323; O -0.233 1.101 0.631; C -1.497 2.700 -2.231; C 2.915 0.289 1.998; C -2.175 -0.804 2.319; C -1.892 1.463 -2.587; C 3.085 -0.064 0.708; C -2.365 0.078 1.316; C -2.506 3.772 -1.919; C -0.065 3.132 -2.088; C 2.396 1.622 2.458; C 3.275 -0.663 3.106; C -2.983 -2.066 2.416; C -1.135 -0.619 3.387; C -1.016 0.299 -2.925; C 2.741 0.732 -0.516; C -1.564 1.340 1.108; H -2.970 1.256 -2.619; H 3.500 -1.059 0.496; H -3.133 -0.144 0.566; H -2.353 4.173 -0.901; H -3.538 3.401 -1.997; H -2.393 4.628 -2.607; H 0.114 3.468 -1.051; H 0.148 3.994 -2.744; H 0.656 2.335 -2.304; H 1.668 1.487 3.276; H 1.904 2.190 1.660; H 3.222 2.228 2.872; H 3.672 -1.614 2.724; H 2.394 -0.877 3.738; H 4.030 -0.216 3.776; H -3.709 -2.153 1.595; H -3.531 -2.106 3.373; H -2.329 -2.956 2.399; H -0.599 0.334 3.299; H -1.593 -0.683 4.389; H -0.388 -1.434 3.341; H -1.357 -0.165 -3.869; H 0.034 0.601 -3.065; H 2.382 1.742 -0.254; H 3.637 0.849 -1.155; H -2.095 1.985 0.384; H -1.476 1.907 2.056"}}}, "doubts": ["Some of these results are doubtful; see the notes after them."], "notes_on_the_results": {"doubts": ["In the relaxed crystal Bi–O is over 4% from the measured length, so the spin, the functional or the measured structure may be wrong."]}, "run_times": ["r²SCAN single point on a molecule, to choose its spin, in VASP (46 atoms): 73 s on 16 vCPUs (Intel Xeon).", "rev-vdW-DF2 relaxation of a crystal and its cell in VASP (184 atoms): 2,387 s on 16 vCPUs (Intel Xeon).", "single points on a crystal, up to r²SCAN+rVV10, in VASP (184 atoms): 978 s on 16 vCPUs (AMD EPYC).", "single points on a crystal, up to PBE0, in VASP (184 atoms): 6,428 s on 32 vCPUs (AMD EPYC).", "rev-vdW-DF2 single point on a molecule in its crystal's shape, in VASP (46 atoms): 173 s on 16 vCPUs (Intel Xeon).", "a search of a molecule's shapes, with the learned potential OrbMol-v2 (46 atoms): 430 s on 8 vCPUs (AMD EPYC).", "rev-vdW-DF2 relaxation of a molecule in VASP, 2 runs (46 atoms): 782 to 2,996 s each on 16 vCPUs (AMD EPYC).", "single points on a molecule, up to r²SCAN+rVV10, in VASP (46 atoms): 446 s on 16 vCPUs (AMD EPYC).", "single points on a molecule, up to PBE0, in VASP (46 atoms): 521 s on 16 vCPUs (AMD EPYC)."]}